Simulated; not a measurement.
{"formula": "TlCrO4", "space_group": "Pnma", "property": "refractive index and optical absorption", "method": {"name": "r²SCAN by independent particles, moved to HSE06's gap, without excitons, local fields, phonons or spin–orbit coupling", "program": "dft", "known_error": "In our tests on 54 crystals with direct gaps over 1.2 eV, it missed the refractive index measured below the gap by 3% on average, while Abbe numbers were about a quarter too high, and absorption near the edge was often only half the measured."}, "notes": ["If p, d or f levels of Tl form a band edge, spin–orbit coupling mixes them, which can brighten a weak or forbidden transition, though not one that parity forbids, and can shrink the spread between polarisations.", "The chromate ion also absorbs light below this gap, by an excitation within the ion, so the gap is no edge of absorption. The onsets and the Abbe number are then too high, and the index too low.", "The onsets share the error of HSE06's gap. We have no test on chromates, and in our tests on 35 oxides of other early transition metals with wide gaps, HSE06 lay 1.0 eV above the measured edge of absorption on average.", "Coordinates of k are in the reciprocal axes of the conventional cell.", "The remaining notes are on the crystal's structure and ground state.", "The gap in r²SCAN is typically 20 to 30% too narrow, by our tests."], "structure": {"cell": {"a": 14.868, "b": 5.702, "c": 8.711}, "sites": [["Tl", "4c", 0.1063, 0.25, 0.1796], ["Tl", "4c", 0.3717, 0.25, 0.0466], ["Cr", "4c", 0.0323, 0.25, 0.7791], ["Cr", "4c", 0.2851, 0.25, 0.4804], ["O", "4c", 0.0221, 0.25, 0.9665], ["O", "4c", 0.1343, 0.25, 0.7279], ["O", "4c", 0.1833, 0.25, 0.4034], ["O", "4c", 0.3589, 0.25, 0.3488], ["O", "8d", 0.0183, 0.5128, 0.2962], ["O", "8d", 0.2036, 0.5096, 0.0874]], "relaxed_in": "r²SCAN", "starting_structure": "a calculated one from the Materials Project"}, "values": {"refractive_index_at_long_wavelengths": 2.23, "electronic_permittivity": 4.99, "refractive_index_at_589_nm": 2.37, "refractive_index_at_589_nm_by_polarisation": {"along a": 2.41, "along b": 2.34, "along c": 2.36}, "birefringence_at_long_wavelengths": 0.047, "birefringence_at_589_nm": 0.063, "abbe_number": 11, "onset_of_direct_absorption_at_1_per_μm_eV": 3.12, "onset_above_band_gap_eV": 0.09, "onset_of_direct_absorption_at_10_per_μm_eV": 3.48, "direct_absorption_at_589_nm_per_μm": 0, "efficiency_of_an_ideal_solar_cell_0.5_μm_thick_by_direct_absorption_percent": 3.1}, "ground_state": {"method": "r²SCAN", "program": "dft", "energy_above_hull_meV_per_atom": 0, "magnetic_order": "none"}, "notes_on_the_results": {"notes": ["Every transition is moved up by 0.78 eV, which makes the least direct gap 3.12 eV, as in HSE06. The band gap in HSE06 is 3.04 eV, and without phonons nothing is absorbed between the two.", "The transition across r²SCAN's least direct gap, at a point near k = (0, 0.43, 0), is weak: its Kane energy 2|p|²/m is 0.12 eV, as a mean over polarisations (0.35 along a, 0.00 along b and 0.00 along c). Several states lie at each end, and the Kane energy is summed over those at one end. The first transition at that point whose mean Kane energy is 1 eV or more lies 0.93 eV higher.", "Some polarisation reaches 1 per μm at 3.12 eV, and at 3.24 eV all of them do, a spread of 0.12 eV. By axis, it is first reached at 3.12 eV along a, 3.24 eV along b and 3.20 eV along c.", "Up to 10 eV, the mean ε₂, smoothed by 0.1 eV, has peaks of 7.5 at 4.2 eV, 5.8 at 6.4 eV and 6.3 at 7.5 eV.", "Sunlight (AM1.5G) offers 1.7 mA/cm² above the band gap of 3.04 eV, of which a film 500 nm thick on a mirror, with no reflection at its front, absorbs 1.3 by direct transitions. With only the radiative loss of a perfect absorber with that gap, a film's efficiency would be 3.1%."]}, "run_times": {"this_property": ["HSE06 single point with band energies (48 atoms, 18 k-points, bands at 8 k-points): 51 s on 32 vCPUs (Intel Xeon).", "r²SCAN single point with independent-particle optics (48 atoms, 24 k-points, 12-point k-mesh for the optics, 397 bands, k·p interpolation between the k-points): 65 s on 16 vCPUs (AMD EPYC).", "r²SCAN single point with independent-particle optics (48 atoms, 24 k-points, 1 k-point for the optics, 110 empty bands): 46 s on 16 vCPUs (Intel Xeon).", "Together these used 57 vCPU-minutes."]}}